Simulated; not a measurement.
{"formula": "Rb2CaEuSb2", "space_group": "P-4m2", "property": "phonon spectrum", "method": {"name": "harmonic phonons by finite displacements in r²SCAN+rVV10", "program": "The DFT code for the forces and phonopy 4.13 for the interpolation, with our own scripts for the force constants and sums", "known_error": "In our tests of r²SCAN on magnetic insulators, mostly with a U, the highest optical frequency at Γ, without any longitudinal shift, was typically 1% from the measured one and at worst 35% (17 crystals), and the entropy, which lacks the spins' part, up to 22% too low (4)."}, "notes": ["The force constants are from frozen waves at 6 distinct wavevectors, on a superlattice that is at least 10 Å across.", "The LO–TO splitting is from Born charges and ε∞ found by perturbation theory with PBEsol+U, on the crystal as relaxed in PBEsol+U, with a U of 8.8 eV on Eu, so the longitudinal modes and the highest frequency are less sure than the rest.", "The optical frequencies at Γ are without the shift of the longitudinal modes.", "The sums over the modes are given whether or not the crystal survives to each temperature, and leave out anharmonicity, thermal expansion and the spins' part.", "An instability between the calculated wavevectors could be missed, as could a weak one to a uniform strain.", "The Debye temperature is that of a Debye spectrum with the same mean frequency, and can lie far from the usual one, which rests on the sound waves.", "The dispersion's lines are in the reciprocal axes of the conventional cell, and run from Γ up to the wave that doubles the primitive cell. A point with * is interpolated, which is least sure for the lowest branches, and can make a real mode imaginary. At ζ = 0 the longitudinal modes have their shift for that direction.", "The values leave out spin–orbit coupling.", "The remaining notes are on the crystal's structure and ground state.", "r²SCAN can make the volume of a compound of divalent Eu 5% too small.", "r²SCAN puts europium's filled 4f states too high, so the real gap may be much wider than r²SCAN's.", "The ground state's two gaps alone don't show whether spin–orbit coupling has inverted the bands.", "With spin–orbit coupling a gap in r²SCAN+rVV10 is usually too narrow, unless the bands are inverted, so it needn't be nearer the real one than the gap without.", "r²SCAN+rVV10 can choose the wrong magnetic order, or give one to a crystal that really has none."], "structure": {"cell": {"a": 5.425, "c": 8.496}, "sites": [["Rb", "2g", 0, 0.5, 0.3666], ["Ca", "1a", 0, 0, 0], ["Eu", "1b", 0.5, 0.5, 0], ["Sb", "2g", 0, 0.5, 0.7996]], "relaxed_in": "r²SCAN+rVV10", "starting_structure": "a calculated one from the Open Quantum Materials Database"}, "values": {"has_imaginary_modes": false, "highest_frequency_cm-1": 186, "optical_frequencies_at_gamma_cm-1": [44, 44, 52, 52, 72, 72, 76, 79, 94, 100, 126, 126, 158, 174, 174], "highest_longitudinal_frequency_at_gamma_cm-1": 186, "frequencies_at_zone_boundary_cm-1": {"Z": [17, 17, 36, 36, 47, 55, 55, 62, 72, 72, 76, 94, 114, 126, 126, 165, 174, 174], "M": [28, 30, 55, 62, 62, 65, 65, 68, 73, 73, 98, 98, 100, 110, 117, 146, 186, 186], "A": [39, 39, 41, 49, 49, 51, 68, 74, 84, 84, 100, 101, 101, 110, 117, 146, 184, 184], "R": [40, 42, 44, 45, 45, 48, 54, 62, 72, 78, 97, 104, 111, 116, 126, 155, 174, 183], "X": [42, 43, 45, 50, 50, 52, 54, 62, 74, 77, 92, 96, 113, 117, 126, 155, 174, 184]}, "dispersion_cm-1": {"(ζ, 0, 0)": {"ζ = 0": [0, 0, 0, 44, 52, 52, 52, 72, 73, 76, 79, 94, 100, 126, 136, 158, 174, 186], "ζ = 1/8*": [12, 14, 22, 45, 51, 52, 52, 71, 75, 76, 80, 95, 100, 126, 134, 158, 174, 186], "ζ = 1/4*": [25, 27, 40, 47, 50, 51, 52, 69, 74, 79, 84, 96, 101, 126, 130, 156, 174, 185], "ζ = 3/8*": [36, 38, 47, 48, 51, 51, 54, 65, 73, 79, 90, 96, 107, 123, 126, 155, 174, 184], "ζ = 1/2": [42, 43, 45, 50, 50, 52, 54, 62, 74, 77, 92, 96, 113, 117, 126, 155, 174, 184]}, "(ζ, ζ, 0)": {"ζ = 0": [0, 0, 0, 44, 52, 52, 52, 72, 73, 76, 79, 94, 100, 126, 136, 158, 174, 186], "ζ = 1/8*": [17, 21, 30, 41, 49, 53, 55, 73, 75, 77, 79, 95, 100, 125, 133, 157, 176, 186], "ζ = 1/4*": [31, 35, 42, 45, 49, 57, 63, 73, 75, 79, 84, 97, 101, 122, 124, 153, 180, 185], "ζ = 3/8*": [30, 33, 50, 57, 58, 60, 68, 72, 73, 75, 93, 98, 102, 114, 119, 148, 184, 185], "ζ = 1/2": [28, 30, 55, 62, 62, 65, 65, 68, 73, 73, 98, 98, 100, 110, 117, 146, 186, 186]}, "(0, 0, ζ)": {"ζ = 0": [0, 0, 0, 44, 44, 52, 52, 72, 72, 76, 84, 100, 106, 126, 126, 164, 174, 174], "ζ = 1/8*": [6, 6, 14, 43, 43, 53, 53, 72, 72, 76, 82, 98, 108, 126, 126, 164, 174, 174], "ζ = 1/4*": [11, 11, 27, 40, 40, 54, 54, 72, 72, 76, 77, 96, 111, 126, 126, 164, 174, 174], "ζ = 3/8*": [15, 15, 37, 37, 39, 55, 55, 68, 72, 72, 76, 95, 113, 126, 126, 165, 174, 174], "ζ = 1/2": [17, 17, 36, 36, 47, 55, 55, 62, 72, 72, 76, 94, 114, 126, 126, 165, 174, 174]}}, "density_of_states": {"bin_width_cm-1": 10, "percent_of_modes": [0, 1, 2, 10, 11, 13, 5, 12, 4, 7, 7, 4, 7, 0, 1, 4, 0, 4, 7]}, "mean_frequency_cm-1": 88, "mean_frequency_by_element_cm-1": {"Rb": 56, "Ca": 157, "Eu": 86, "Sb": 88}, "debye_temperature_of_the_mean_frequency_K": 169, "widest_gap_cm-1": 10, "branch_groups": [{"branches": 15, "range_cm-1": [0, 136], "kinetic_energy_percent": {"Rb": 40, "Sb": 38, "Eu": 19}}, {"branches": 1, "range_cm-1": [146, 165], "kinetic_energy_percent": {"Ca": 77, "Sb": 17}}, {"branches": 2, "range_cm-1": [174, 186], "kinetic_energy_percent": {"Ca": 87}}], "zero_point_energy_meV_per_atom": 16.4, "vibrational_free_energy_meV_per_atom": {"50 K": 14, "100 K": 5, "200 K": -30, "298 K": -76, "600 K": -263, "1000 K": -570}, "vibrational_entropy_J_per_K_mol_atoms": {"50 K": 11.5, "100 K": 24.5, "200 K": 40.4, "298 K": 50.0, "600 K": 67.3, "1000 K": 80.0}, "isochoric_heat_capacity_J_per_K_mol_atoms": {"50 K": 15.4, "100 K": 21.4, "200 K": 23.9, "298 K": 24.5, "600 K": 24.8, "1000 K": 24.9}, "isochoric_specific_heat_at_298_K_J_per_g_K": 0.242, "mean_on_site_force_constant_N_per_m": {"Rb": 18, "Ca": 62, "Eu": 79, "Sb": 64}, "rms_displacement_along_one_axis_at_298_K_Å": {"Rb": 0.196, "Ca": 0.13, "Eu": 0.128, "Sb": 0.13}, "rms_displacement_along_one_axis_at_0_K_Å": {"Rb": 0.063, "Ca": 0.056, "Eu": 0.041, "Sb": 0.044}, "rms_displacement_by_axis_at_298_K_Å": {"Rb": {"c": 0.158, "perpendicular to c": 0.212}, "Ca": {"c": 0.147, "perpendicular to c": 0.121}, "Eu": {"c": 0.145, "perpendicular to c": 0.118}, "Sb": {"c": 0.133, "perpendicular to c": 0.129}}}, "ground_state": {"method": "r²SCAN+rVV10", "program": "dft", "energy_above_hull_meV_per_atom": 13, "magnetic_order": "antiferromagnetic"}, "notes_on_the_results": {"notes": ["The zone's boundary is listed only where a wave doubles the cell. The softest mode there has 50% of its kinetic energy on Sb, 32% on Eu and 10% on Rb, and moves the atoms mostly perpendicular to c.", "The forces are those of its calculated antiferromagnetic order at 0 K."]}, "run_times": {"this_property": ["r²SCAN+rVV10 single point, 31 runs (spin-polarised): from 32 s (12 atoms, 128 k-points) to 2.7 min (24 atoms, 64 k-points) on 16 vCPUs, summing to 54 min.", "PBEsol+U single point (12 atoms, 3×3×3 k-mesh, spin-polarised): 18 s on 4 vCPUs (Intel Xeon).", "PBEsol+U relaxation (12 atoms, 3×3×3 k-mesh, spin-polarised, 6 steps): 61 s on 4 vCPUs (Intel Xeon).", "PBEsol+U relaxation (12 atoms, 75 k-points, spin-polarised, 2 steps): 6 s on 16 vCPUs (AMD EPYC).", "PBEsol+U single point with band energies (12 atoms, 75 k-points, bands at 41 k-points, spin-polarised): 44 s on 16 vCPUs (Intel Xeon).", "PBEsol+U single point with band energies, 2 runs (12 atoms, 75 k-points, spin-polarised): 62 s (bands at 12 k-points) and 67 s (bands at 16 k-points) on 4 vCPUs (Intel Xeon).", "PBEsol+U DFPT permittivity and Born charges with their ground state (12 atoms, 75 k-points, further k-points of its own for the field's response, spin-polarised): 2.0 min on 16 vCPUs (Intel Xeon).", "phonopy, phonon spectrum and thermal properties from given force constants (6 atoms): 1 s on 4 vCPUs (AMD EPYC).", "phonopy, phonon density of states from given force constants (6 atoms): 1 s on 4 vCPUs (AMD EPYC).", "phonopy, phonon dispersion from given force constants (6 atoms): 2 s on 4 vCPUs (AMD EPYC).", "Together these used 15 vCPU-hours."]}}